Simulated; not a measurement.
{"formula": "Hf2NiIr3Si4", "space_group": "P-4m2", "property": "plasma frequency and Fermi velocity", "method": {"name": "r²SCAN", "program": "The DFT code and BoltzTraP2 26.3.1", "known_error": "In our tests on 28 metals, its plasma frequencies missed the measured ones by 13% in the median and were mostly too high, most of all in the magnets Fe and FeSn, at 1.7 and 2.6 times the measured."}, "notes": ["BoltzTraP2 interpolated the bands from 315 irreducible k-points. The sums over the Fermi surface are at 300 K, without spin–orbit coupling. The plasma frequency is Drude's, unscreened. All electrons are taken to have one mean free path λ, which isn't calculated. Correlations that make electrons heavier are left out."], "structure": {"cell": {"a": 3.778, "c": 10.551}, "sites": [["Hf", "2g", 0, 0.5, 0.2236], ["Ni", "1a", 0, 0, 0], ["Ir", "1b", 0.5, 0.5, 0], ["Ir", "2g", 0, 0.5, 0.6412], ["Si", "1c", 0.5, 0.5, 0.5], ["Si", "1d", 0, 0, 0.5], ["Si", "2g", 0, 0.5, 0.8633]], "relaxed_in": "r²SCAN", "starting_structure": "a calculated one from the Alexandria database"}, "values": {"plasma_frequency_eV": 3.83, "rms_fermi_velocity_1e5_m_per_s": 4.36, "resistivity_times_mean_free_path_1e-16_ohm_m2": 15.4, "lowest_plasma_frequency_eV": 3.24, "highest_plasma_frequency_eV": 4.1, "resistivity_times_mean_free_path_along_best_axis_1e-16_ohm_m2": 13.7, "resistivity_times_mean_free_path_along_worst_axis_1e-16_ohm_m2": 20.1}, "ground_state": {"method": "r²SCAN", "program": "dft", "energy_above_hull_meV_per_atom": 81, "magnetic_order": "none"}, "notes_on_the_results": {"notes": ["The plasma frequency is 4.10 eV in the ab plane and 3.24 along c, with a root mean square of 3.83. On their own k-mesh, these sums have 0.45 states per eV and atom at the Fermi level.", "The resistivity times λ is 13.7 × 10⁻¹⁶ Ω m² in the ab plane and 20.1 along c, with a harmonic mean of 15.4."]}, "run_times": {"this_property": ["r²SCAN single point with band energies (10 atoms, 288 k-points, bands at 56 k-points): 22 s on 4 vCPUs (AMD EPYC).", "r²SCAN single point with band energies, 4 runs (10 atoms, 288 k-points): from 11 s (bands at 140 k-points) to 23 s (bands at 320 k-points) on 16 vCPUs, summing to 70 s.", "BoltzTraP2, band interpolation and Boltzmann transport, 3 runs (10 atoms, 7 bands): from 3 s (56 irreducible k-points) to 4 s (315 irreducible k-points) on 4 vCPUs (AMD EPYC), summing to 11 s.", "Together these used 21 vCPU-minutes."]}}